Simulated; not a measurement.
{"formula": "HoIr", "space_group": "Pm-3m", "property": "relaxed structure and ground state", "method": {"name": "rVV10", "program": "VASP 6.6.1", "in_general": "The crystal is relaxed with density functional theory in VASP, a plane-wave PAW code, using rVV10, a nonlocal van der Waals functional, with spin. DFT starts from a learned potential's guess (PET-MAD or PET-OMat) where that lies near the starting structure, and from the starting structure too where the guess goes far. A few collinear magnetic orders are tried wherever a moment survives, and the relaxation keeps the starting symmetry unless such an order lowers it. All this is at 0 K, for perfectly ordered crystals, without zero-point energy, spin–orbit coupling or a Hubbard U. VASP gives the energies, forces and stresses, and our own optimiser moves the atoms and the cell, with the stress corrected for the finite cutoff.", "caveats": ["Holding 4f in the core can leave false steps in formation energy against La and Lu, which keep it in the valence. We haven't measured them in rVV10. A frozen 4f shell overstates the lanthanides' contraction. In our r²SCAN tests against measured cells, insulators' volumes were typically 2% too large with Pr or Nd and 1 to 2% too small with Dy to Tm, against 0.5% too large with Y, La or Lu.", "Our PAW files hold the 4f electrons of Ho in the core, as those of a trivalent ion, so its 4f moments and levels are left out unless a method treats that shell by name."]}, "notes": ["Ho is calculated as trivalent, with its 4f electrons held in the core, so their moment and levels are left out.", "Holding 4f in the core can leave false steps in formation energy against La and Lu, which keep it in the valence. We haven't measured them in rVV10. A frozen 4f shell overstates the lanthanides' contraction. In our r²SCAN tests against measured cells, insulators' volumes were typically 2% too large with Pr or Nd and 1 to 2% too small with Dy to Tm, against 0.5% too large with Y, La or Lu."], "structure": {"cell": {"a": 3.44}, "sites": [["Ho", "1a", 0, 0, 0], ["Ir", "1b", 0.5, 0.5, 0.5]], "relaxed_in": "rVV10", "starting_structure": "a measured one from the Crystallography Open Database", "before_relaxation": {"space_group": "Pm-3m", "cell": {"a": 3.383}, "sites": [["Ho", "1a", 0, 0, 0], ["Ir", "1b", 0.5, 0.5, 0.5]]}}, "values": {"volume_Å3_per_atom": 20.35, "density_g_per_cm3": 14.57, "formation_energy_eV_per_atom": -0.888, "band_gap_eV": 0.0, "magnetic_order_without_4f_moments": "none"}, "measured": ["Measured at an unlisted temperature: a = 3.383 Å (Acta Crystallographica 18, 837, 1965; COD 2310186). The relaxed volume is 5.1% larger."], "notes_on_the_results": {"notes": ["Relaxed HoIr: space group Pm-3m, 2 atoms in the primitive cell, 20.35 Å³ per atom, 14.57 g/cm³", "Neighbours: Ho has 8 Ir at 2.98 Å and 6 Ho at 3.44 Å. Ir has 8 Ho at 2.98 Å and 6 Ir at 3.44 Å.", "Formation energy: −0.888 eV per atom, from hcp Ho (space group P6_3/mmc) and fcc Ir (space group Fm-3m).", "Magnetism: no moments. No lower state came from starting with parallel spins. The first, coarse run had moments, which died in the relaxation. Ho's 4f moment is left out, since its 4f electrons are held in the core.", "Band gap (rVV10): none, so it is a metal. The density of states at the Fermi level, averaged over about 0.1 eV, is 0.45 per eV per atom."]}, "run_times": {"this_calculation": ["VASP, rVV10 single point, 3 runs (2 atoms, light settings): from 9 s (11×11×11 k-mesh) to 20 s (11×11×11 k-mesh, spin-polarised) on 16 vCPUs, summing to 41 s.", "The learned potential PET-OMat, finite-difference Hessian to precondition DFT's relaxation, 3 runs (2 atoms): 7 to 11 s each on 4 vCPUs (AMD EPYC), summing to 26 s.", "VASP, rVV10 relaxation, 3 runs (2 atoms, 3 steps): from 36 s (2,916 k-points) to 72 s (1,024 k-points, spin-polarised) on 16 vCPUs, summing to 2.8 min.", "VASP, rVV10 single point with band energies (2 atoms, 1,024 k-points, bands at 118 k-points): 29 s on 16 vCPUs (AMD EPYC).", "Together these used 65 vCPU-minutes."]}}